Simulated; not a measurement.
{"formula": "Cu2(OH)3Cl", "space_group": "P2_1/c", "property": "relaxed structure and formation energy", "method": {"name": "r²SCAN", "program": "dft", "known_error": "On oxides and halides in our tests, it missed measured formation enthalpies by 0.07 eV per atom and volumes by 1% on average. Its competing phases and elements may have used any of our builds. Put on one zero, their energies agreed within 0.13 meV per atom in nine of ten, but about one magnetic run in fifty ended in another state."}, "notes": ["A learned potential took the relaxation's first steps, and DFT finished it. No distortion of lower symmetry was looked for, except any that an order of spins or orbitals brings, so the crystal may be unstable against one.", "The hull is built from a list of measured and predicted phases of these elements, in the same method. Most of those were relaxed by a learned potential and then loosely by DFT, which in a few left the potential's cell as it was.", "In our tests the cohesive energies of 22 transition metals missed by 0.4 eV per atom on average, and a compound carries its elements' errors in proportion.", "The formation energy leaves out zero-point energy, which matters with so much hydrogen.", "A label such as Cu1 counts that element's sites, in the structure's order.", "The formation energy is relative to fcc Cu, O₂ molecules, H₂ molecules and Cl₂ molecules.", "r²SCAN can choose the wrong magnetic order, or give one to a crystal that really has none."], "caution": "Some of these results are doubtful; see the notes after them.", "structure": {"cell": {"a": 6.155, "b": 6.86, "c": 10.025, "beta": 116.94}, "sites": [["Cu", "2a", 0, 0, 0], ["Cu", "2b", 0.5, 0, 0], ["Cu", "4e", 0.0095, 0.2315, 0.2523], ["O", "4e", 0.1414, 0.5222, 0.7239], ["O", "4e", 0.2175, 0.6743, 0.46], ["O", "4e", 0.2658, 0.2104, 0.9478], ["H", "4e", 0.2665, 0.7124, 0.0272], ["H", "4e", 0.3046, 0.185, 0.5207], ["H", "4e", 0.3199, 0.5232, 0.7695], ["Cl", "4e", 0.3115, 0.5083, 0.1877]], "relaxed_in": "r²SCAN", "before_relaxation": {"source": "a measured one from the Crystallography Open Database", "space_group": "P2_1/c", "cell": {"a": 6.168, "b": 6.833, "c": 10.158, "beta": 117.3}, "sites": [["Cu", "2a", 0, 0, 0], ["Cu", "2b", 0.5, 0, 0], ["Cu", "4e", 0.0106, 0.2367, 0.2513], ["O", "4e", 0.1464, 0.5178, 0.7243], ["O", "4e", 0.2177, 0.6798, 0.46], ["O", "4e", 0.2588, 0.2083, 0.952], ["H", "4e", 0.269, 0.705, 0.023], ["H", "4e", 0.295, 0.181, 0.514], ["H", "4e", 0.325, 0.518, 0.773], ["Cl", "4e", 0.3049, 0.5042, 0.1932]]}}, "values": {"formation_energy_eV_per_atom": -0.917, "energy_above_hull_meV_per_atom": 0, "cohesive_energy_eV_per_atom": 3.65, "band_gap_eV": 1.2, "gap_is_direct": false, "least_direct_gap_eV": 1.22, "density_g_per_cm3": 3.76, "volume_Å3_per_atom": 10.48, "magnetic_order": "antiferromagnetic", "kind_of_order_is_decided_in_this_method": true, "net_moment_μB_per_formula_unit": 0.0, "dimensions_of_bonding": 3, "is_polar": false, "nearest_neighbours_Å": {"O–H": 0.97, "Cu–O": 1.92, "H–Cl": 2.05}, "neighbours": {"Cu1": "6 O (2 at 1.97, 2 at 2.01 and 2 at 2.41 Å)", "Cu2 and Cu3": "4 O at 1.92 to 2.00 Å and 2 Cl at 2.77 to 2.93 Å [CuO₄Cl₂ octahedron, uneven bonds, angles 77 to 103°]", "O1 and O2": "1 H at 0.98 Å and 3 Cu at 1.97 to 2.01 Å", "O3": "1 H at 0.97 Å and 3 Cu (1 at 1.92, 1 at 1.94 and 1 at 2.41 Å, the nearest two 127° apart)", "H1, H2 and H3": "1 O at 0.97 to 0.98 Å, facing 1 Cl at 2.05 to 2.12 Å (O–H···Cl 164 to 165°)", "Cl": "1 H at 2.05 Å (bonded to another atom) and 3 Cu (1 at 2.77, 1 at 2.80 and 1 at 2.93 Å)"}, "shortest_distances_of_other_pairs_Å": {"Cu–Cu": 2.96}, "lowest_mixture_of_other_formulas": [{"formula": "Cu(OH)Cl", "space_group": "P2_1/c", "share_of_atoms": 0.444, "formation_energy_eV_per_atom": -0.878, "structure_is_from": "the Materials Project"}, {"formula": "H2O", "space_group": "Cmc2_1", "share_of_atoms": 0.333, "formation_energy_eV_per_atom": -1.045, "structure_is_from": "the Materials Project"}, {"formula": "CuO", "space_group": "C2/c", "share_of_atoms": 0.222, "formation_energy_eV_per_atom": -0.771, "structure_is_from": "the Materials Project"}], "energy_above_that_mixture_meV_per_atom": -8}, "measured": ["Measured at an unlisted temperature: a = 6.168 Å, b = 6.833 Å, c = 10.158 Å and β = 117.30° (Malcherek and Schlüter, Acta Crystallographica B, 2009; COD 9014704). The relaxed volume is 0.8% smaller. In the measured cell, the relaxed fractional coordinates put every atom within 0.09 Å of its measured place.", "The measured magnetic order is antiferromagnetic, at low temperature (quoted by Zhao et al., arXiv:1904.03798, 2019).", "The measured Néel temperature is 18.1 K, the upper of two magnetic transitions, from the specific heat (quoted by Puphal et al., arXiv:1811.02462, 2018).", "A real order can be non-collinear, or repeat over a longer distance than any of the few arrangements that are calculated.", "Measured on Cu2(OH)3Cl (atacamite, Pnma): density 3.77 g/cm³ (specific gravity).", "Measured on Cu2Cl(OH)3 (atacamite, Pnma): density 3.76 g/cm³.", "Measured on Cu2Cl(OH)3 (atacamite, Pnma): density 3.75 g/cm³.", "Measured on Cu4Cl2(OH)6 (atacamite, Pnma): formation enthalpy -396.2 kcal/mol, or -0.9545 eV/atom.", "Measured on Cu4Cl2(OH)6 (atacamite, Pnma): formation enthalpy -396.2 kcal/mol.", "Measured: volume 10.57 Å³/atom (diffraction).", "Measured: volume 10.45 Å³/atom (diffraction).", "Measured: volume 10.53 Å³/atom (294 K, diffraction)."], "notes_on_the_results": {"notes": ["Through its 6 O, Cu1 shares edges with 6 Cu. Through their 4 O and 2 Cl, Cu2 and Cu3 each share edges with 6 Cu.", "Another structure of this formula, a measured one (COD 9007718) in space group Pnma, lies 1 meV per atom above the crystal, which counts as a tie, and has nearly the same volume.", "The relaxed crystal is itself among the listed phases, one from the Materials Project, and the Materials Project or the COD lists a sample in its space group.", "The band gap is indirect, from a point near k = (0, 0.38, 0.25) to a point near k = (0.44, 0.17, −0.38). The least direct gap lies at a point near k = (0.02, 0.5, −0.21). Here k is in the reciprocal axes of the conventional cell.", "Without a U, the gap in r²SCAN of a compound with moments on an open d shell can be several times too narrow."]}, "run_times": {"relaxation_and_ground_state": ["r²SCAN single point, 60 runs (spin-polarised): from 7 s (36 atoms, 36 k-points, light settings) to 40 s (72 atoms, 16 k-points, light settings) on 16 vCPUs, summing to 19 min.", "r²SCAN single point (36 atoms, 36 k-points, light settings): 30 s on 4 vCPUs (Intel Xeon).", "r²SCAN relaxation, 7 runs (36 atoms, spin-polarised): from 17 s (24 k-points, 6 steps) to 82 s (96 k-points, 2 steps) on 16 vCPUs, summing to 5.3 min.", "r²SCAN single point with band energies, 2 runs (36 atoms, 96 k-points, spin-polarised): 51 s (bands at 124 k-points) and 87 s (bands at 83 k-points) on 16 vCPUs.", "Together these used 7.2 vCPU-hours."]}}